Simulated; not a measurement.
{"formula": "YAu6Si2", "space_group": "P4/mmm", "property": "electric field gradients and quadrupole couplings", "method": {"name": "r²SCAN", "program": "dft", "known_error": "These runs use's own PAW data, which differ from the ground state's."}, "notes": ["The gradients are for atoms at rest. Vzz is the tensor's principal value of largest size. A coupling is the size of eQVzz/h, for the isotope's tabulated quadrupole moment Q (Stone, IAEA, INDC(NDS)-0833, 2021). A site's number counts its element's sites in the structure's order.", "Spin–orbit coupling is left out, which can move the gradients at and beside Au. In our tests it moved some heavy elements' by next to nothing, and Bi's in Bi₂Se₃ by over half."], "caution": "Some of these results are doubtful; see the notes after them.", "values": {"sites": {"Y": {"Vzz_1e21_V_per_m2": -1.98, "asymmetry": 0.0}, "Au1": {"Vzz_1e21_V_per_m2": 2.99, "asymmetry": 0.0, "Vzz_axis": "along c", "isotope": "197Au", "quadrupole_coupling_size_MHz": 39.6, "highest_NQR_line_MHz": 19.8}, "Au2": {"Vzz_1e21_V_per_m2": 5.92, "asymmetry": 0.0, "Vzz_axis": "along c (towards a neighbouring Si)", "isotope": "197Au", "quadrupole_coupling_size_MHz": 78.3, "highest_NQR_line_MHz": 39.1}, "Au3": {"Vzz_1e21_V_per_m2": 6.42, "asymmetry": 0.17, "Vzz_axis": "at right angles to c", "isotope": "197Au", "quadrupole_coupling_size_MHz": 84.9, "highest_NQR_line_MHz": 42.6}, "Si": {"Vzz_1e21_V_per_m2": 0.34, "asymmetry": 0.0}}}, "structure": {"cell": {"a": 4.301, "c": 8.779}, "sites": [["Y", "1a", 0, 0, 0], ["Au", "1b", 0, 0, 0.5], ["Au", "1d", 0.5, 0.5, 0.5], ["Au", "4i", 0, 0.5, 0.27], ["Si", "2h", 0.5, 0.5, 0.1312]], "relaxed_in": "r²SCAN", "starting_structure": "a calculated one from the Alexandria database"}, "ground_state": {"method": "r²SCAN", "program": "dft", "energy_above_hull_meV_per_atom": 10, "magnetic_order": "none"}, "notes_on_the_results": {"notes": ["By Löwdin's projections in the DFT code, Au1's d orbitals hold 9.81 electrons, and dxy + dx²−y² − (dxz + dyz)/2 − dz² is +0.01, with z along the axis of Vzz; Au2's d orbitals hold 9.76 electrons, and dxy + dx²−y² − (dxz + dyz)/2 − dz² is +0.02, with z along the axis of Vzz; Au3's d orbitals hold 9.65 electrons, and dxy + dx²−y² − (dxz + dyz)/2 − dz² is −0.08, with z along the axis of Vzz. These counts move charge from anions to cations, so they compare only between sites with like neighbours, and to about 0.03 electron. A positive imbalance makes Vzz more positive, but uneven p orbitals, which aren't counted, often outweigh it.", "The gradient at Au1, Au2 and Au3 is less sure than the known error says. Those of linear gold(I) were 11 to 38% too small, and those of square-planar gold(III) up to 1.9 mm/s off, most of all where the measured one is near zero.", "At Y and Si, a coarser mesh of k-points may change the gradient by up to a quarter, or by 0.04 × 10²¹ V/m² where it is small."]}, "run_times": {"this_property": ["r²SCAN single point with electric field gradients (9 atoms, 2,352 k-points): 28 s on 4 vCPUs (AMD EPYC).", "r²SCAN single point with electric field gradients on a coarser k-mesh as a check (9 atoms, 1,152 k-points): 47 s on 4 vCPUs (Intel Xeon).", "r²SCAN single point (9 atoms, 512 k-points): 22 s on 4 vCPUs (AMD EPYC).", "Together these used 6.5 vCPU-minutes."]}}